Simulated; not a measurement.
{"material": "amorphous SiO₂/largely crystalline HfO₂ with an oxide layer of 75% Ga and 25% Eu", "family": "dipole layers between amorphous silica and largely crystalline hafnia", "design": {"dopant": "Eu", "codopant": "Ga", "share": 75}, "added_cations_1e14_per_cm2": {"Eu": 1.81, "Ga": 5.44}, "method": "Learned potentials made this structure. NEP89 quenched the two films, and PET-MAD relaxed them, and then, with every mass set to 25 u, melted the middle of the stack at 5000 K, held it at 3200 K for 4.5 ps, cooled it to 1400 K in 9 ps and then to 100 K, and relaxed it. r²SCAN in VASP at 420 eV (PAW, Γ point, dipole correction) then relaxed it for up to 12 steps, towards 0.12 eV/Å. Atoms tagged 0 stayed where the potentials put them, and those tagged 2 moved as one body. A threshold shift is the vacuum step of a blank, which is the same stack with a layer of HfO₂, less this stack's. The learned potential is poor for open 4f shells, so it melted Y in place of Eu, and only the DFT relaxation tells the two apart. There Eu is trivalent, with its 4f electrons held in the core, so their levels are left out of the gap. Our DFT code has no PAW file of Eu, Gd or Yb with 4f in the core, so VASP calculated these cells. The undoped ones are our DFT code's.", "check_against_measurements": "This method missed its check: for six elements, differences between mean shifts were 0.32 V off, where 0.25 was allowed and predicting no change gives 0.44. That supports a large change's direction, and not its size. The other quantities are unchecked. No measured shift was compared for Eu. No measured shift was compared for Ga.", "limits": "There is no silicon channel, gate metal or fixed charge, and the layer was put at the interface by hand. The potentials have no explicit long-range electrostatics. PET-MAD's energies favour large dipoles more than r²SCAN's do, so it probably exaggerates differences between layers. The slab's free faces can set its gap. The melt's height is fixed by an assumed volume for each oxide, which the added thickness mostly repeats.", "note": "This is one small glass. Its step scatters from glass to glass by 0.6 to 1.2 V, depending on the layer, so only the mean of many is a prediction. A state's shares are of its weight inside VASP's PAW spheres, and another division would give other shares.", "zero_of_the_shifts": "The blank only adds HfO₂ to HfO₂, which should shift nothing, yet its vacuum step lies 0.26 ± 0.05 V from that of the stack with no layer, for an unknown cause. So the zero of these shifts is unsure by about that much, and those from the blank were mostly more negative than the measured ones. This layer's mean shift is negative from the blank and positive from the stack with no layer, so the calculation doesn't show which way it moves a threshold.", "threshold_shift_of_all_cells_V": {"mean": -0.096, "standard_error": 0.076, "cells": 128, "mean_from_the_stack_with_no_layer": 0.169}, "r2SCAN": {"vacuum_step_hafnia_less_silica_eV": -1.98, "slab_gap_eV": 4.02, "highest_filled_state_shares": {"O": 0.96, "Si": 0.01, "Hf": 0.01, "Eu": 0.0, "Ga": 0.02}, "lowest_empty_state_shares": {"O": 0.14, "Si": 0.0, "Hf": 0.85, "Eu": 0.0, "Ga": 0.01}, "threshold_shift_V": 0.519, "largest_force_left_eV_per_angstrom": 0.158, "dopants": {"Eu": {"effective_coordination_number": 5.94, "oxygen_bond_angstrom": 2.371, "share_of_its_oxygens_on_Si": 0.31, "share_of_its_oxygens_on_Hf": 0.69}, "Ga": {"effective_coordination_number": 3.95, "oxygen_bond_angstrom": 1.849, "share_of_its_oxygens_on_Si": 0.35, "share_of_its_oxygens_on_Hf": 0.6}}, "Si_O_Si_bridges": 43, "oxygens_on_one_Si": 10, "O_O_bonds": 0}, "structure_from_the_learned_potentials": {"cell_angstrom": [10.5, 10.5, 29.0], "elements": "O Si O O O O O O O O O O O Si Si Si O O Si Si O O O O Si Si O Si Si O Si O Si O O O O Si O Si Si O O O Si O O O O O Si O O O O O O O Si O Si O Si O O Si Si Si Si O O O Hf O O Hf Hf O O O O O O O O O O O O Hf O O O Hf O Hf O O O O O O Hf O Hf O O Hf Hf Hf O O Hf O O O Hf Hf O O O O Hf O Hf Hf O Hf O Hf O Hf O O Hf Hf O O O Hf O O O Hf O Eu Eu O O Ga O Ga O O Ga O O O O O O Ga Ga Ga", "tags": "01100111000100001100110111110001100100111000001010010110000111100011001111121122222111212221111211212221112211212222112211212122112221122211121211111111111111111111", "positions_angstrom": [[9.02, 7.674, 6.279], [9.387, 7.306, 11.746], [2.926, 7.52, 10.878], [6.569, 7.898, 8.888], [5.704, 0.952, 7.93], [2.876, 9.016, 12.889], [8.324, 6.057, 12.053], [2.934, 1.65, 9.808], [7.184, 9.766, 6.341], [5.627, 4.313, 5.712], [6.888, 3.154, 7.597], [1.188, 2.768, 11.186], [9.786, 10.264, 6.238], [10.114, 6.482, 6.617], [3.222, 9.884, 6.559], [6.782, 3.162, 5.969], [9.966, 4.134, 15.432], [0.268, 7.109, 10.874], [4.653, 4.762, 6.978], [9.652, 3.538, 6.253], [5.889, 6.155, 10.694], [0.189, 4.352, 12.828], [3.261, 10.345, 8.111], [5.901, 2.87, 9.925], [6.672, 5.755, 12.075], [1.738, 6.739, 10.139], [1.871, 9.826, 10.37], [0.631, 3.816, 14.322], [9.175, 4.836, 8.875], [6.327, 1.685, 5.478], [5.993, 0.391, 6.406], [6.906, 10.1, 10.445], [3.029, 9.083, 11.296], [0.166, 2.249, 6.112], [3.303, 5.57, 6.554], [8.563, 1.079, 17.434], [5.41, 5.811, 7.944], [2.508, 6.942, 6.971], [4.416, 9.826, 10.885], [5.524, 2.946, 11.496], [7.667, 8.916, 9.609], [2.224, 7.022, 8.563], [3.272, 8.268, 6.478], [9.987, 6.098, 8.209], [8.67, 9.215, 6.769], [1.891, 0.118, 5.937], [8.52, 8.278, 10.821], [4.352, 3.371, 7.815], [5.816, 1.439, 12.017], [10.084, 5.055, 5.806], [0.534, 0.724, 6.641], [9.766, 4.369, 10.303], [1.067, 7.062, 6.259], [2.66, 1.147, 12.471], [6.392, 4.124, 12.226], [8.748, 9.251, 8.391], [8.274, 3.358, 5.397], [9.363, 3.619, 7.836], [5.638, 2.512, 8.403], [3.926, 3.261, 11.619], [5.776, 10.34, 11.629], [9.763, 7.831, 13.27], [0.58, 4.238, 11.227], [4.597, 10.316, 5.838], [0.81, 0.624, 8.27], [6.348, 6.304, 9.144], [2.705, 2.226, 11.306], [10.128, 8.835, 14.557], [2.168, 0.381, 9.16], [7.698, 5.417, 9.139], [0.877, 9.789, 14.465], [1.749, 5.163, 10.552], [0.219, 7.737, 18.021], [9.014, 9.059, 17.915], [8.984, 6.403, 17.77], [2.027, 0.816, 23.17], [2.072, 10.252, 19.341], [3.922, 8.901, 19.547], [3.776, 7.215, 23.602], [3.776, 10.022, 23.542], [7.275, 10.024, 23.55], [7.278, 1.965, 23.601], [3.777, 4.772, 23.548], [7.276, 8.918, 19.973], [7.346, 6.197, 19.733], [6.213, 9.505, 17.776], [9.017, 4.819, 21.594], [2.748, 1.129, 17.671], [9.025, 7.54, 21.786], [9.026, 0.818, 23.173], [5.525, 10.067, 21.589], [6.265, 0.867, 15.676], [3.709, 0.836, 20.069], [5.554, 10.324, 19.516], [3.565, 6.193, 19.458], [2.027, 6.067, 23.175], [10.321, 7.752, 15.822], [6.708, 5.419, 15.54], [9.016, 10.068, 21.588], [0.279, 8.978, 19.848], [7.274, 4.775, 23.556], [5.526, 4.819, 21.593], [5.528, 0.817, 23.174], [5.929, 4.084, 17.949], [5.512, 5.282, 19.523], [7.368, 0.986, 19.743], [3.776, 1.963, 23.6], [0.277, 3.403, 22.074], [4.435, 1.288, 16.234], [1.827, 5.012, 19.441], [2.024, 4.814, 21.592], [3.438, 0.264, 14.911], [3.778, 8.653, 22.071], [2.027, 2.288, 21.783], [5.527, 7.54, 21.789], [2.024, 10.063, 21.587], [3.601, 7.466, 17.849], [9.062, 5.008, 19.481], [0.274, 10.022, 23.54], [0.277, 7.215, 23.6], [1.826, 3.773, 17.745], [0.33, 0.92, 19.001], [0.277, 8.652, 22.07], [8.926, 3.629, 17.978], [7.277, 3.408, 22.077], [9.119, 10.397, 19.443], [7.278, 7.216, 23.603], [3.777, 3.404, 22.074], [0.256, 3.758, 19.975], [7.256, 2.49, 18.386], [0.278, 1.964, 23.599], [9.025, 6.069, 23.178], [5.529, 2.29, 21.788], [0.237, 6.3, 19.565], [7.337, 7.717, 18.292], [5.528, 6.068, 23.178], [9.027, 2.292, 21.786], [0.275, 4.773, 23.545], [8.862, 9.816, 14.803], [7.612, 10.085, 16.261], [5.543, 6.89, 18.163], [2.026, 7.537, 21.785], [1.765, 6.356, 17.564], [7.276, 8.657, 22.074], [5.814, 9.59, 13.074], [0.1, 2.382, 17.207], [8.852, 6.028, 15.59], [1.903, 4.742, 14.689], [4.566, 8.182, 15.481], [1.84, 0.705, 13.99], [5.334, 1.557, 18.204], [2.384, 4.923, 16.374], [3.751, 3.737, 19.871], [7.381, 7.907, 16.054], [5.989, 7.126, 15.007], [7.289, 3.682, 20.006], [1.975, 8.86, 17.842], [3.978, 5.773, 16.553], [4.255, 3.154, 15.815], [0.945, 2.226, 14.722], [6.06, 6.649, 13.258], [5.323, 4.545, 16.263], [4.25, 9.286, 14.022], [3.644, 2.234, 18.885]]}, "structure_after_r2SCAN": {"cell_angstrom": [10.5, 10.5, 29.0], "elements": "O Si O O O O O O O O O O O Si Si Si O O Si Si O O O O Si Si O Si Si O Si O Si O O O O Si O Si Si O O O Si O O O O O Si O O O O O O O Si O Si O Si O O Si Si Si Si O O O Hf O O Hf Hf O O O O O O O O O O O O Hf O O O Hf O Hf O O O O O O Hf O Hf O O Hf Hf Hf O O Hf O O O Hf Hf O O O O Hf O Hf Hf O Hf O Hf O Hf O O Hf Hf O O O Hf O O O Hf O Eu Eu O O Ga O Ga O O Ga O O O O O O Ga Ga Ga", "tags": "01100111000100001100110111110001100100111000001010010110000111100011001111121122222111212221111211212221112211212222112211212122112221122211121211111111111111111111", "positions_angstrom": [[9.02, 7.674, 6.279], [9.401, 7.29, 11.661], [2.945, 7.494, 10.851], [6.569, 7.898, 8.888], [5.704, 0.952, 7.93], [3.038, 8.922, 12.845], [8.301, 6.118, 12.165], [2.861, 1.738, 9.71], [7.184, 9.766, 6.341], [5.627, 4.313, 5.712], [6.888, 3.154, 7.597], [1.253, 2.822, 11.356], [9.786, 10.264, 6.238], [10.114, 6.482, 6.617], [3.222, 9.884, 6.559], [6.782, 3.162, 5.969], [10.57, 4.48, 15.373], [0.267, 7.06, 10.794], [4.653, 4.762, 6.978], [9.652, 3.538, 6.253], [5.887, 6.155, 10.686], [0.247, 4.584, 12.77], [3.261, 10.345, 8.111], [5.949, 2.893, 9.911], [6.626, 5.792, 12.094], [1.763, 6.726, 10.104], [1.944, 9.823, 10.376], [1.008, 4.023, 14.127], [9.175, 4.836, 8.875], [6.327, 1.685, 5.478], [5.993, 0.391, 6.406], [6.988, 10.161, 10.393], [3.127, 9.056, 11.255], [0.166, 2.249, 6.112], [3.303, 5.57, 6.554], [8.921, 1.263, 17.061], [5.41, 5.811, 7.944], [2.508, 6.942, 6.971], [4.517, 9.794, 10.832], [5.565, 2.984, 11.474], [7.664, 8.927, 9.575], [2.224, 7.022, 8.563], [3.272, 8.268, 6.478], [9.987, 6.098, 8.209], [8.67, 9.215, 6.769], [1.891, 0.118, 5.937], [8.498, 8.234, 10.768], [4.352, 3.371, 7.815], [5.837, 1.471, 11.983], [10.084, 5.055, 5.806], [0.534, 0.724, 6.641], [9.78, 4.354, 10.299], [1.067, 7.062, 6.259], [2.882, 1.105, 12.268], [6.417, 4.152, 12.239], [8.748, 9.251, 8.391], [8.274, 3.358, 5.397], [9.363, 3.619, 7.836], [5.638, 2.512, 8.403], [3.973, 3.336, 11.539], [5.858, 10.379, 11.566], [9.911, 7.841, 13.132], [0.619, 4.28, 11.188], [4.597, 10.316, 5.838], [0.81, 0.624, 8.27], [6.348, 6.304, 9.144], [2.775, 2.289, 11.222], [10.374, 9.02, 14.244], [2.168, 0.381, 9.16], [7.698, 5.417, 9.139], [1.082, 9.987, 14.08], [1.785, 5.136, 10.444], [0.59, 7.94, 17.582], [9.368, 9.265, 17.461], [9.355, 6.623, 17.347], [2.421, 1.05, 22.679], [2.444, 10.474, 18.893], [4.302, 9.138, 19.086], [4.17, 7.449, 23.111], [4.17, 10.256, 23.052], [7.669, 10.258, 23.059], [7.672, 2.199, 23.11], [4.171, 5.006, 23.057], [7.684, 9.151, 19.507], [7.724, 6.406, 19.281], [6.569, 9.754, 17.354], [9.411, 5.053, 21.103], [3.056, 1.34, 17.258], [9.42, 7.774, 21.296], [9.42, 1.052, 22.682], [5.919, 10.301, 21.098], [6.657, 1.144, 15.285], [4.073, 1.08, 19.606], [5.904, 10.582, 19.067], [3.968, 6.408, 18.986], [2.421, 6.301, 22.684], [10.664, 7.992, 15.5], [7.148, 5.519, 15.176], [9.41, 10.302, 21.098], [0.63, 9.167, 19.393], [7.669, 5.009, 23.065], [5.92, 5.053, 21.102], [5.922, 1.051, 22.683], [6.271, 4.257, 17.509], [5.884, 5.502, 19.05], [7.707, 1.214, 19.317], [4.17, 2.197, 23.109], [0.672, 3.637, 21.584], [4.826, 1.464, 15.848], [2.265, 5.276, 18.99], [2.418, 5.048, 21.101], [3.678, 0.364, 14.728], [4.173, 8.887, 21.581], [2.422, 2.522, 21.292], [5.921, 7.774, 21.298], [2.418, 10.297, 21.096], [3.992, 7.744, 17.38], [9.434, 5.248, 18.995], [0.668, 10.256, 23.049], [0.672, 7.449, 23.109], [2.471, 4.001, 17.364], [0.691, 1.096, 18.663], [0.671, 8.886, 21.58], [9.245, 3.836, 17.579], [7.671, 3.642, 21.586], [9.452, 10.591, 18.989], [7.672, 7.45, 23.112], [4.172, 3.638, 21.583], [0.676, 3.957, 19.432], [7.616, 2.703, 17.96], [0.672, 2.198, 23.108], [9.419, 6.303, 22.687], [5.923, 2.524, 21.298], [0.648, 6.495, 19.085], [7.729, 7.908, 17.86], [5.922, 6.302, 22.687], [9.421, 2.526, 21.295], [0.67, 5.007, 23.055], [9.099, 9.988, 14.387], [7.939, 10.314, 15.886], [5.926, 7.119, 17.73], [2.421, 7.771, 21.294], [2.194, 6.588, 17.06], [7.67, 8.891, 21.584], [5.988, 9.62, 13.0], [0.565, 2.655, 16.984], [9.224, 6.227, 15.0], [2.396, 4.839, 14.218], [4.775, 8.393, 15.468], [2.103, 0.9, 13.848], [5.665, 1.787, 17.764], [2.843, 5.173, 15.914], [4.186, 3.968, 19.462], [7.657, 8.093, 15.679], [6.159, 7.206, 14.935], [7.652, 3.911, 19.547], [2.337, 9.073, 17.422], [4.49, 5.954, 16.042], [4.605, 3.273, 15.305], [1.232, 2.426, 14.522], [5.892, 6.699, 13.2], [5.733, 4.595, 15.776], [4.405, 9.331, 13.905], [3.952, 2.513, 18.416]]}, "run_times": ["melt and quench of 2 cells with the learned potential PET-MAD, 64 runs (164 atoms): 3,142 to 5,667 s each on 4 vCPUs (AMD EPYC).", "r²SCAN relaxation in VASP, 128 runs (164 atoms): 1,102 to 7,473 s each on 16 vCPUs (AMD EPYC, Intel Xeon).", "HSE06 single point in VASP, 4 runs (164 atoms): 1,458 to 1,995 s each on 16 vCPUs (AMD EPYC, Intel Xeon)."]}